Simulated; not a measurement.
{"formula": "Ru2SeS3", "space_group": "P2_1", "property": "band gap", "method": {"name": "HSE06, without phonons or spin–orbit coupling, but for the values that name the coupling", "program": "dft"}, "notes": ["Coordinates of k are in the reciprocal axes of the conventional cell."], "values": {"band_gap_eV": 1.5, "gap_type": "indirect", "valence_top_at": "zone-boundary point k = (0.5, 0, −0.5)", "conduction_bottom_at": "Γ", "least_direct_gap_eV": 1.79, "least_direct_gap_at": "Γ", "band_gap_with_spin_orbit_eV": 1.48}, "structure": {"cell": {"a": 5.72, "b": 5.721, "c": 5.724, "beta": 90.69}, "sites": [["Ru", "2a", -0.0001, 0, 0.2594], ["Ru", "2a", 0.4925, 0.5082, 0.2515], ["Se", "2a", 0.1172, 0.8889, 0.8667], ["S", "2a", 0.1155, 0.6205, 0.3681], ["S", "2a", 0.3869, 0.1188, 0.3642], ["S", "2a", 0.3878, 0.3928, 0.8591]], "relaxed_in": "r²SCAN", "starting_structure": "a calculated one from the Materials Project"}, "ground_state": {"method": "r²SCAN", "program": "dft", "energy_above_hull_meV_per_atom": 25, "band_gap_eV": 0.71, "magnetic_order": "none"}, "notes_on_the_results": {"notes": ["The gap with spin–orbit coupling is HSE06's, less the 0.02 eV that the coupling takes from the gap in r²SCAN on this structure."], "on_the_method": {"known_error": "In our tests on 13 compounds of Ru, Rh or Os without moments, to which it gave under 2.3 eV, HSE06's gap was always wider than the measured one, by 0.35 eV on average."}}, "run_times": {"this_property": ["HSE06 single point with band energies (12 atoms, 90 k-points, bands at 6 k-points): 48 s on 16 vCPUs (AMD EPYC).", "r²SCAN+SOC single point with band energies (12 atoms, 90 k-points, with a search for the band edges over many further k-points): 48 s on 16 vCPUs (AMD EPYC).", "Together these used 26 vCPU-minutes.", "Of these, the runs added for a study of the band edges with spin–orbit coupling (methods run: r²SCAN+SOC) used 13 vCPU-minutes.", "A calculation may also rest on runs that weren't added for it."]}}